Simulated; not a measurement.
{"formula": "Cs3La3UTe8", "space_group": "R-3m", "property": "electric field gradients and quadrupole couplings", "method": {"name": "r²SCAN+rVV10", "program": "dft", "known_error": "In our tests on 74 crystals, none a known magnet or with a U, 83 quadrupole couplings lay typically 10% from the measured ones, but small ones can be far off, and in four salts with nearly degenerate d orbitals Fe's Mössbauer splittings were mostly 1.6 to 3 times too large."}, "notes": ["The gradients are for atoms at rest. Vzz is the tensor's principal value of largest size. A coupling is the size of eQVzz/h, for the isotope's tabulated quadrupole moment Q (Stone, IAEA, INDC(NDS)-0833, 2021). A site's number counts its element's sites in the structure's order.", "Spin–orbit coupling is left out, which can move the gradients at and beside U and Te. In our tests it moved some heavy elements' by next to nothing, and Bi's in Bi₂Se₃ by over half.", "The remaining notes are on the crystal's structure and ground state.", "A partly filled 5f shell has several states in r²SCAN, and a calculation can end in one that is up to 0.1 eV per atom above the lowest, with another gap and another ranking of the magnetic orders.", "The ground state's moments on uranium are the spins alone, without the orbital moments that spin–orbit coupling brings. The real moments on uranium, and their order, may be quite different, or they may vanish.", "With moments on an open 5f shell, the gap in r²SCAN+rVV10 was typically one to two thirds of HSE06's in our tests, both without spin–orbit coupling, which may narrow them.", "With spin–orbit coupling a gap in r²SCAN+rVV10 is usually too narrow, so it needn't be nearer the real one than the gap without.", "r²SCAN+rVV10 can choose the wrong magnetic order, or give one to a crystal that really has none."], "caution": "The crystal's structure or ground state is in some doubt; see the notes after the results.", "values": {"sites": {"Cs": {"Vzz_1e21_V_per_m2": -7.93, "asymmetry": 0.35, "isotope": "133Cs", "quadrupole_coupling_size_MHz": 0.658, "highest_NQR_line_MHz": 0.139}, "La": {"Vzz_1e21_V_per_m2": 3.06, "asymmetry": 0.1, "isotope": "139La", "quadrupole_coupling_size_MHz": 15.2, "highest_NQR_line_MHz": 3.26}, "U": {"Vzz_1e21_V_per_m2": null}, "Te1": {"Vzz_1e21_V_per_m2": 1.99, "asymmetry": 0.18}, "Te2": {"Vzz_1e21_V_per_m2": 2.67, "asymmetry": 0.75}}}, "structure": {"cell": {"a": 9.295, "c": 26.954}, "sites": [["Cs", "9d", 0.5, 0, 0.5], ["La", "9e", 0.5, 0, 0], ["U", "3a", 0, 0, 0], ["Te", "6c", 0, 0, 0.2671], ["Te", "18h", 0.1601, 0.8399, 0.0639]], "relaxed_in": "r²SCAN+rVV10", "starting_structure": "a calculated one from the Alexandria database"}, "ground_state": {"method": "r²SCAN+rVV10", "program": "dft", "energy_above_hull_meV_per_atom": 33, "magnetic_order": "ferromagnetic", "kind_of_order_is_decided_in_this_method": false}, "notes_on_the_results": {"notes": ["In 10²¹ V/m², Vzz comes out as −10.1 (asymmetry 0.44) at U. That isn't given as a value, since the f shell may be partly filled, and this calculation can't be relied on for which of its orbitals are filled.", "Among the atoms of La, Vzz lies along 3 different directions.", "The gradients are those of the magnetic state, whose order, uneven filling of the orbitals or slight distortion can give a site a gradient or an asymmetry that the structure's symmetry forbids. Where it makes a site's atoms differ, the largest is given. Vzz runs from −1.01 to +2.67 at Te2. An NQR line leaves out the hyperfine field of that order, which would split it.", "The remaining notes are on the crystal's structure and ground state.", "A distortion to a lower symmetry shifts atoms by up to 0.03 Å, which is averaged out in the structure that is given."]}, "run_times": {"this_property": ["r²SCAN+rVV10 single point with electric field gradients (15 atoms, 60 k-points, spin-polarised): 13 min on 16 vCPUs (Intel Xeon)."]}}